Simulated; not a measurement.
{"formula": "Ta2WMo", "space_group": "P4/mmm", "property": "plasma frequency and Fermi velocity", "method": {"name": "r²SCAN", "program": "The DFT code and BoltzTraP2 26.3.1", "known_error": "In our tests on 28 metals, its plasma frequencies missed the measured ones by 13% in the median and were mostly too high, most of all in the magnets Fe and FeSn, at 1.7 and 2.6 times the measured."}, "notes": ["BoltzTraP2 interpolated the bands from 264 irreducible k-points. The sums over the Fermi surface are at 300 K, without spin–orbit coupling. The plasma frequency is Drude's, unscreened. All electrons are taken to have one mean free path λ, which isn't calculated. Correlations that make electrons heavier are left out."], "structure": {"cell": {"a": 3.219, "c": 6.448}, "sites": [["Ta", "2g", 0, 0, 0.2513], ["W", "1c", 0.5, 0.5, 0], ["Mo", "1d", 0.5, 0.5, 0.5]], "relaxed_in": "r²SCAN", "starting_structure": "a calculated one from the Alexandria database"}, "values": {"plasma_frequency_eV": 7.84, "rms_fermi_velocity_1e5_m_per_s": 7.45, "resistivity_times_mean_free_path_1e-16_ohm_m2": 6.84}, "ground_state": {"method": "r²SCAN", "program": "dft", "energy_above_hull_meV_per_atom": 8, "magnetic_order": "none"}, "notes_on_the_results": {"notes": ["On their own k-mesh, these sums have 0.71 states per eV and atom at the Fermi level.", "The resistivity times λ is 6.72 × 10⁻¹⁶ Ω m² in the ab plane and 7.09 along c, with a harmonic mean of 6.84."]}, "run_times": {"this_property": ["r²SCAN single point with band energies, 3 runs (4 atoms, 648 k-points): from 7 s (bands at 108 k-points) to 10 s (bands at 320 k-points) on 4 vCPUs (AMD EPYC), summing to 27 s.", "BoltzTraP2, band interpolation and Boltzmann transport, 2 runs (4 atoms, 6 bands): 15 s (108 irreducible k-points) and 16 s (264 irreducible k-points) on 4 vCPUs (AMD EPYC).", "Together these used 3.9 vCPU-minutes."]}}